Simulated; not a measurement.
{"formula": "Ti2V4In3C3", "space_group": "C2/c", "property": "Bader charges", "method": {"name": "r²SCAN, with Bader's analysis of the density", "program": "our DFT code", "known_error": "In our tests on over 100 crystals, our DFT code's and VASP's mean charges of an element differed by 0.01 e in the median, and by about 0.3 e at most, in perchlorates, where our DFT code's match a calculation with all the electrons."}, "notes": ["A Bader charge is not an oxidation state: in a salt it's usually smaller, and in an alloy it also counts how the atoms share the space.", "Our own script averages the atoms' charges, and gives any maximum of the density on a bond between two like atoms of a non-metal or metalloid to those atoms.", "Electrons between the atoms, as in an electride, count as an atom's unless the density has a maximum there."], "values": {"mean_charges_e": {"Ti": 1.47, "V": 1.19, "In": -0.63, "C": -1.94}, "mean_basin_volumes_Å3": {"Ti": 9.8, "V": 10.3, "In": 23.2, "C": 12.0}}, "structure": {"cell": {"a": 9.185, "b": 5.308, "c": 13.97, "beta": 102.71}, "sites": [["Ti", "8f", 0.0538, 0.082, 0.9167], ["V", "8f", 0.1077, 0.4132, 0.0739], ["V", "8f", 0.2272, 0.4184, 0.4262], ["In", "4e", 0, 0.5698, 0.25], ["In", "8f", 0.174, 0.0904, 0.2511], ["C", "4c", 0.25, 0.25, 0], ["C", "8f", 0.0846, 0.2533, 0.5]], "relaxed_in": "r²SCAN", "starting_structure": "a calculated one from the Open Quantum Materials Database"}, "ground_state": {"method": "r²SCAN", "program": "our DFT code", "energy_above_hull_meV_per_atom": 1, "magnetic_order": "none"}, "run_times": {"this_property": ["Our DFT code, r²SCAN single point with Bader charges (24 atoms, 300 k-points): 33 s on 16 vCPUs (AMD EPYC)."]}}